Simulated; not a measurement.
{"formula": "TbMnSi", "space_group": "P4/nmm", "property": "orbital make-up of the electronic states", "method": {"name": "r²SCAN, with Löwdin's projections of the states", "program": "our DFT code", "known_error": "In our tests on 61 crystals, our DFT code and VASP agreed within 0.05 eV on a centre and 1 point on a share nine times in ten, but another choice of orbitals often changes a share by 10 to 60% of itself, and typically moves a centre by 0.1 eV, or by 0.3 for an early metal's d and 0.7 for a metal's p."}, "notes": ["Our DFT code projects the states on free atoms' orbitals, made orthogonal by Löwdin's method, and our own script averages over energy, so counts and shares are approximate.", "A shell's centre is the mean energy of the middle 80% of its filled states, over all its element's atoms, and its marks are the means around their 10% and 90% points. Its count includes its share of the bonds, so a formally empty shell has one too.", "Energies are from the Fermi level, and states are counted down to −12 eV, or −17 for Tb 5d and Si 3p. A shell may have gaps between its marks, so its centre is a mean and needn't be a level. Weight in a distant band can pull a mark far out, and the centre too.", "Densities of states are of both spins, and are converged to about 5%, except beside narrow peaks and in dips. Those at the Fermi level are averaged over about 0.1 eV, so beside a steep edge they take in its tail.", "The rest of the states lies in shells that aren't named, such as most elements' outer s, or in no orbital, as between the atoms. Most metals' empty p shells aren't projected on, so their neighbours' counts and shares take in part of that weight.", "The d shell of Tb is wide enough to take in part of the neighbours' states, so its weight in the filled states and at the Fermi level can be too high.", "The remaining notes are on the crystal's structure and ground state.", "Tb is calculated as trivalent, with its 4f electrons held in the core, so their moment and levels are left out. Its PAW file is pslibrary's, regenerated with an added f projector that was set by agreement with VASP.", "r²SCAN can give a metal moments that are too large, or that the real one lacks, and can choose the wrong order.", "r²SCAN's large moments on Mn made several metals' volumes over 5% too large in our tests."], "values": {"filled_shells": {"Tb 5d": {"electrons_per_atom": 2.2, "centre_eV": -2.1, "lower_mark_eV": -6.4, "upper_mark_eV": -0.3}, "Mn 3d": {"electrons_per_atom": 5.6, "centre_eV": -3.2, "lower_mark_eV": -4.4, "upper_mark_eV": -1.2}, "Si 3p": {"electrons_per_atom": 3.4, "centre_eV": -2.72, "lower_mark_eV": -4.7, "upper_mark_eV": -1.1}}, "states_at_the_fermi_level_per_eV_per_atom": 0.41, "mean_states_per_eV_per_atom_in_ranges_from_the_fermi_level": {"−1.5 to 0 eV": 0.56, "−0.3 to 0 eV": 0.59, "0 to 0.3 eV": 0.4, "0 to 1.5 eV": 0.71}, "shares_at_the_fermi_level_percent": {"Mn 3d": 42, "Tb 5d": 39, "Si 3p": 9, "the rest": 10}, "states_at_the_fermi_level_per_eV_per_atom_of_its_element": {"Tb 5d": 0.48, "Mn 3d": 0.51, "Si 3p": 0.11}}, "structure": {"origin_choice": 2, "cell": {"a": 4.027, "c": 7.17}, "sites": [["Tb", "2c", 0.25, 0.25, 0.3464], ["Mn", "2a", 0.75, 0.25, 0], ["Si", "2c", 0.25, 0.25, 0.7804]], "relaxed_in": "r²SCAN", "starting_structure": "a measured one from the Crystallography Open Database"}, "ground_state": {"method": "r²SCAN", "program": "our DFT code", "energy_above_hull_meV_per_atom": 0, "magnetic_order_without_4f_moments": "antiferromagnetic"}, "notes_on_the_results": {"notes": ["Within 1.5 eV of the Fermi level the density of states, per eV and atom and averaged over about 0.1 eV, is highest (0.95) at +0.85 eV. It stays above half of that from +0.23 to +1.28 eV. Within 1.5 eV of the Fermi level it is lowest (0.32) at −0.75 eV."]}, "run_times": {"this_property": ["Our DFT code, r²SCAN single point with density of states (6 atoms, 405 k-points, 2,304-point k-mesh for the density of states, spin-polarised): 34 s on 16 vCPUs (AMD EPYC)."]}}